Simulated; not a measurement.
{"formula": "Nd2NiMnO6", "space_group": "P2_1/c", "property": "lattice thermal conductivity", "of": {"temperature_K": 600}, "method": {"name": "the phonons' Boltzmann equation with three-phonon, four-phonon and isotope scattering but none by spins, and wave-like tunnelling between branches, on forces from r²SCAN+U", "program": "Our DFT code, phono3py 4.13 and FourPhonon 1.3, with our own scripts for the force constants", "known_error": "In our test of r²SCAN near 300 K on 7 crystals with such strongly damped phonons, it was typically a factor of 1.4 from the measured value, and mostly too low. None of those was a metal or a magnet, or held hydrogen."}, "notes": ["The crystal is taken as perfectly ordered, and any mixing of its elements on one kind of site, as in a solid solution, would usually lower the conductivity, and greatly if their masses differ widely.", "The conductivity is a mean over directions, for the perfect lattice as it is at 0 K, whether or not that survives to this temperature.", "The force constants were fitted to the forces in 70 randomly displaced supercells, with Born charges found by perturbation theory in our DFT code with PBEsol+U, on the crystal as relaxed in that, with a U of 3.9 eV on Mn and 6.2 eV on Ni.", "The forces are those of the ferromagnetic state that was calculated, at 0 K. Heat that the spins carry is left out, and so is their scattering of phonons. That scattering would lower the lattice's part, above all where the spins are disordered. In our test at 300 K, MnF₂, MnO and MnTe, and NiO and Fe₂O₃ with a U, came out at 0.7 to 1.4 times their measured conductivities, but Cr₂O₃ at 3.4 times.", "The strongest bonds set the cubic forces' share, which says little of a loosely held atom.", "The carriers' medians are weighted by the heat that each mode carries, and that of the free path needn't be the product of the other two. These medians follow whichever modes still carry the heat, so more scattering can raise them.", "Branches are counted from the lowest at each wavevector.", "The phonons' mesh has 315 wavevectors, and a listed mode's share of the heat is that of all its equivalent wavevectors together. The modes nearest Γ also stand for the longer waves that the mesh misses, so their shares, and those of the lowest frequencies, depend on the mesh.", "Tunnelling between branches is in the conductivity, and is left out of the shares of the heat and of the medians.", "The 4f levels of Nd, which scatter phonons and hold heat in a real crystal, are left out.", "The heat capacity and the diffusivity too are the vibrations' alone.", "Wavevectors q are in the reciprocal axes of the conventional cell.", "Our tests of these vibrations against measurement had no crystal with a partly filled 4f shell in the core.", "The remaining notes are on the crystal's structure and ground state.", "Nd is calculated as trivalent, with its 4f electrons held in the core, so their moment and levels are left out. Its PAW file is pslibrary's, regenerated with an added f projector that was set by agreement with VASP.", "In our tests on oxides, the gap in r²SCAN with a U missed measured ones by 0.5 eV on average, and was about as often too wide as too narrow.", "r²SCAN+U can choose the wrong magnetic order, or give one to a crystal that really has none."], "caution": "Some of these results are doubtful; see the notes after them.", "structure": {"cell": {"a": 5.414, "b": 5.501, "c": 9.401, "beta": 125.2}, "sites": [["Nd", "4e", 0.2392, 0.0467, 0.7495], ["Ni", "2a", 0, 0, 0], ["Mn", "2d", 0.5, 0, 0.5], ["O", "4e", 0.1792, 0.2037, 0.4586], ["O", "4e", 0.2549, 0.7202, 0.457], ["O", "4e", 0.3373, 0.0168, 0.2586]], "relaxed_in": "r²SCAN+U (U = 2.4 eV on Ni and 1.7 eV on Mn)", "starting_structure": "a calculated one from the Materials Project"}, "values": {"conductivity_W_per_m_K": 3.1, "conductivity_by_axis_W_per_m_K": {"a": 3.3, "b": 2.7, "c": 3.3}, "principal_conductivities_W_per_m_K": [2.7, 3.3, 3.5], "isotopically_pure_conductivity_W_per_m_K": 3.1, "conductivity_in_100_nm_grains_W_per_m_K": 2.4, "conductivity_by_axis_within_one_100_nm_grain_W_per_m_K": {"a": 2.5, "b": 2.2, "c": 2.5}, "frequency_below_which_heat_is_carried_in_100_nm_grains_cm-1": {"50%": 68, "90%": 248}, "percent_of_heat_by_the_lowest_three_branches_in_100_nm_grains": 72, "lattice_thermal_diffusivity_mm2_per_s": 0.92, "isochoric_heat_capacity_MJ_per_m3_K": 3.39, "heat_carriers": {"median_free_path_nm": 31, "median_speed_km_per_s": 3.0, "median_lifetime_ps": 7.6, "percent_of_heat_capacity_that_carries_half_the_heat": 0.35}, "frequency_below_which_heat_is_carried_cm-1": {"50%": 56, "90%": 205}, "percent_of_heat_by_frequency_cm-1": {"0 to 50": 30, "50 to 100": 52, "100 to 150": 5, "150 to 200": 2, "200 to 250": 3, "250 to 300": 2, "300 to 350": 1, "over 350": 4}, "percent_of_heat_by_branch": {"1": 26, "2": 28, "3": 26, "4": 1, "5": 2, "6": 1, "7 to 60": 16}, "modes_that_carry_the_most_heat": [{"branch": 3, "at": "q = (1/9, 0, −1/45)", "equivalent_wavevectors": 2, "frequency_cm-1": 51, "speed_km_per_s": 6.2, "lifetime_ps": 19, "percent_of_heat": 5.4}, {"branch": 3, "at": "q = (1/9, 0, −2/9)", "equivalent_wavevectors": 2, "frequency_cm-1": 53, "speed_km_per_s": 5.9, "lifetime_ps": 16, "percent_of_heat": 4.4}, {"branch": 3, "at": "q = (0, 0, 1/5)", "equivalent_wavevectors": 2, "frequency_cm-1": 56, "speed_km_per_s": 6.2, "lifetime_ps": 10, "percent_of_heat": 3.2}, {"branch": 2, "at": "q = (0, 1/7, 0)", "equivalent_wavevectors": 2, "frequency_cm-1": 32, "speed_km_per_s": 3.5, "lifetime_ps": 27, "percent_of_heat": 3.1}, {"branch": 3, "at": "q = (1/9, 1/7, −1/45)", "equivalent_wavevectors": 4, "frequency_cm-1": 70, "speed_km_per_s": 5.2, "lifetime_ps": 7.3, "percent_of_heat": 2.8}, {"branch": 3, "at": "q = (0, 1/7, 1/5)", "equivalent_wavevectors": 4, "frequency_cm-1": 72, "speed_km_per_s": 4.9, "lifetime_ps": 8.1, "percent_of_heat": 2.8}, {"branch": 2, "at": "q = (0, 0, 1/5)", "equivalent_wavevectors": 2, "frequency_cm-1": 33, "speed_km_per_s": 3.6, "lifetime_ps": 25, "percent_of_heat": 2.6}, {"branch": 3, "at": "q = (1/9, 1/7, −2/9)", "equivalent_wavevectors": 4, "frequency_cm-1": 72, "speed_km_per_s": 5.1, "lifetime_ps": 6.7, "percent_of_heat": 2.5}], "heat_capacity_weighted_anharmonic_linewidth_percent_of_frequency": 4.4, "cubic_forces_at_classical_thermal_displacements_percent_of_harmonic": 20, "four_phonon_percent_of_heat_carrying_phonons_scattering": 7, "tunnelling_percent_of_conductivity": 18}, "ground_state": {"method": "r²SCAN+U", "program": "our DFT code", "energy_above_hull_meV_per_atom": 0, "magnetic_order_without_4f_moments": "ferromagnetic"}, "notes_on_the_results": {"notes": ["The direction of the lowest principal value lies along b.", "The conductivity would be 7% higher without four-phonon scattering, and unchanged in the relaxation-time approximation.", "Our own correction for the longest sound waves, which phono3py's mesh samples poorly, gives 16% of the conductivity.", "The grains' walls are taken to scatter every phonon. The conductivity in grains includes 0.57 W/(m K) of tunnelling, which was calculated again with the walls' scattering added to the modes' widths. The values by axis within one grain include tunnelling.", "Tunnelling isn't calculated again for the mean values without four-phonon scattering and with one isotope of each element, but is held at 0.57 W/(m K).", "By the fitted force constants, the lowest optical mode at Γ is 92 cm⁻¹, with 90% of its kinetic energy on Nd; and the lowest mode of the waves that double the cell, at q = (0, 0, 1/2), is 69 cm⁻¹, moving the atoms mostly along a, with 70% of its kinetic energy on Nd and 15% on O. A mode can be low because its atoms are heavy, so these shares needn't show which atom is held most loosely.", "At 600 K its phonons are strongly damped. Heat then also shifts their frequencies, which is left out, and can change the value by a third or more.", "A separate calculation of its harmonic spectrum, by frozen waves, found no imaginary mode at its own wavevectors."]}, "run_times": {"this_property": ["Drawing of randomly displaced supercells: 2 s on 4 vCPUs (AMD EPYC).", "Our DFT code, r²SCAN+U single point, 74 runs (spin-polarised): from 24 s (60 atoms, 12 k-points) to 4.4 min (100 atoms, 2×2×2 k-mesh) on 16 vCPUs, summing to 78 min.", "Our DFT code, PBEsol+U single point (20 atoms, 36 k-points, spin-polarised): 29 s on 4 vCPUs (AMD EPYC).", "Our DFT code, PBEsol+U single point (20 atoms, 200 k-points, spin-polarised): 31 s on 16 vCPUs (AMD EPYC).", "Our DFT code, PBEsol+U relaxation (20 atoms, 36 k-points, spin-polarised, 7 steps): 54 s on 16 vCPUs (AMD EPYC).", "Our DFT code, PBEsol+U single point with band energies, 3 runs (20 atoms, 200 k-points, spin-polarised): from 30 s (bands at 20 k-points) to 42 s (bands at 98 k-points) on 16 vCPUs (AMD EPYC), summing to 1.8 min.", "Our DFT code, PBEsol+U DFPT permittivity and Born charges with their ground state (20 atoms, 72 k-points, 384-point k-mesh for the field's response in a reduced basis, spin-polarised): 11 min on 16 vCPUs (AMD EPYC).", "phono3py and FourPhonon, phonon Boltzmann transport with three-phonon scattering and randomly sampled four-phonon processes, after a fit of force constants to given forces (20 atoms, 315 three-phonon q-points): 5.6 min on 16 vCPUs (AMD EPYC).", "Together these used 26 vCPU-hours."]}}